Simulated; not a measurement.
{"material": "amorphous Hf₆₆Si₂₅Al₉ oxide", "nominal_atomic_percent": {"Al": 3.05, "Hf": 22.34, "O": 66.16, "Si": 8.46}, "how_its_cells_were_made": "The learned potential PET-MAD-S 1.6 cooled 6 melts of about 100 atoms (starting temperature 4100 to 4500 K) at 91 to 99 K/ps, with its pressure corrected to DFT's, to 45% of their starting temperature, and then to 300 K in a few ps. VASP, in r²SCAN+rVV10 without spin, then relaxed each glass's atoms and volume at 0 K. Springs kept the hot anions from pairing. So fast a quench leaves more disorder than a real glass has, and the composition may really crystallise or unmix.", "cell": "Number 1 of 6. One cell's values scatter about the glass's.", "atoms_in_the_cell": {"Al": 4, "Hf": 22, "O": 66, "Si": 8}, "structure": {"method": "A learned potential's quench, last relaxed in r²SCAN+rVV10 by our DFT code.", "cubic_cell_side_angstrom": 10.461, "positions_angstrom": {"Al": [[6.73, 0.09, 4.14], [6.59, 1.84, 0.7], [9.76, 7.86, 2.96], [7.02, 7.9, 3.98]], "Hf": [[4.82, 9.1, 2.25], [7.68, 9.22, 0.67], [5.93, 5.02, 6.68], [1.72, 3.04, 3.12], [3.18, 3.44, 0.32], [1.38, 5.77, 5.63], [0.86, 1.67, 8.76], [5.8, 6.36, 10.21], [5.06, 8.56, 6.62], [4.53, 0.51, 9.48], [2.85, 3.05, 6.73], [4.36, 5.65, 2.74], [1.73, 10.27, 0.78], [4.92, 2.43, 3.88], [0.01, 5.26, 8.53], [9.77, 0.68, 2.83], [2.04, 0.02, 4.82], [2.32, 8.9, 8.24], [9.68, 1.35, 5.86], [1.89, 6.5, 0.74], [9.4, 2.73, 0.57], [9.94, 8.47, 6.17]], "O": [[8.59, 10.02, 6.68], [4.86, 3.21, 5.89], [1.28, 10.37, 2.71], [8.75, 7.95, 4.45], [0.14, 0.9, 0.04], [10.27, 6.66, 7.06], [6.1, 1.26, 5.35], [10.34, 6.28, 10.43], [0.97, 7.46, 2.48], [9.45, 9.28, 1.9], [10.32, 2.63, 2.27], [2.29, 1.98, 1.31], [9.28, 1.86, 7.9], [8.75, 6.72, 2.19], [4.9, 2.4, 0.01], [4.37, 9.32, 8.45], [7.84, 7.07, 10.31], [3.18, 9.05, 3.74], [6.8, 2.99, 7.33], [3.84, 4.73, 7.53], [8.59, 4.54, 0.75], [2.38, 0.31, 9.24], [2.05, 5.47, 9.4], [1.31, 1.54, 6.74], [2.41, 6.97, 7.28], [9.02, 3.18, 5.6], [8.72, 4.45, 8.22], [7.63, 2.54, 9.81], [3.73, 10.11, 0.85], [6.19, 0.17, 0.25], [3.3, 7.41, 2.03], [2.21, 3.98, 4.96], [5.29, 0.54, 3.11], [5.06, 6.7, 6.17], [2.54, 2.83, 8.93], [1.73, 4.7, 1.72], [6.25, 5.38, 8.58], [8.33, 9.75, 9.34], [5.79, 8.19, 0.69], [8.28, 1.13, 1.38], [6.26, 5.34, 1.57], [1.15, 7.81, 4.9], [6.25, 9.1, 5.1], [0.56, 1.75, 4.33], [6.42, 0.58, 7.88], [6.97, 9.26, 2.75], [1.74, 8.4, 10.24], [3.77, 3.58, 2.63], [4.28, 1.6, 7.58], [3.12, 9.54, 6.31], [5.54, 7.22, 3.33], [1.2, 4.39, 7.18], [8.28, 4.31, 3.36], [0.04, 10.03, 4.98], [0.57, 9.41, 7.57], [4.15, 6.95, 9.12], [0.18, 3.4, 9.63], [3.12, 1.67, 4.42], [10.21, 5.34, 4.63], [6.45, 2.77, 2.23], [4.0, 5.4, 0.66], [2.88, 6.27, 4.15], [8.37, 0.8, 4.23], [7.64, 5.44, 5.67], [5.75, 4.49, 3.88], [6.76, 8.45, 7.69]], "Si": [[3.19, 5.97, 8.31], [8.79, 4.6, 4.88], [5.72, 1.82, 6.83], [6.86, 4.29, 2.65], [2.27, 7.68, 3.54], [8.12, 2.97, 8.31], [8.86, 6.12, 0.71], [7.56, 9.82, 7.94]]}}, "density": {"method": "The volume that VASP's r²SCAN+rVV10 gave after the learned potential's quench.", "known_error": "It was 4% from the measured density (root mean square) in 45 oxide glasses and dense films.", "g_per_cm3": 7.71}, "thermal_conductivity": {"method": "Calculated by the harmonic theory of Allen and Feldman, in r²SCAN+rVV10 without spin, by our plane-wave PAW DFT code. That relaxed the cell's atoms again at its volume, to 0.003 eV/Å, and found its force constants by perturbation theory, at 500 eV and Γ. They were interpolated to 4×4×4 wavevectors, with the long-ranged forces of the Born charges. A mode's diffusivity sums its couplings to the others by the heat flux, and we gave that sum's delta function a Gaussian's standard deviation of 1.3 meV, which is four spacings of the lower half of the modes. The modes have Bose–Einstein statistics, and the structure is frozen at every temperature. Anharmonicity, the long free paths of sound waves, any electrons' heat and a film's interfaces are left out.", "known_error": "It usually reads low, and it failed its check on films. For about 55 bulk oxide glasses at room temperature, it gave a median 0.8 of the measured value, and 0.65 to 1.1 for eight in ten. About a quarter of those were measured as diffusivities, which we multiplied by our own heat capacities. For 19 oxide and nitride films the median was 0.8 too, but that range was 0.5 to 1.6, and it predicted the changes between one laboratory's films no better than assuming none. In–Zn and In–Ga–Zn oxides read 0.45 to 0.75, and no oxide of Hf or Zr could be checked. Other temperatures are nearly unchecked, and the cold values can be much lower still, as Si₃N₄'s was at 100 K.", "at_300_k_w_per_m_k": 0.824, "along_x_y_and_z_at_300_k_w_per_m_k": [0.831, 0.82, 0.821], "by_temperature_w_per_m_k": {"100 K": 0.377, "150 K": 0.537, "200 K": 0.663, "250 K": 0.756, "300 K": 0.824, "400 K": 0.912, "500 K": 0.962, "600 K": 0.993}}, "dielectric_response": {"method": "Perturbation theory in r²SCAN+rVV10 by our DFT code, on a shifted 2×2×2 mesh, with the ions' part from the harmonic modes at Γ. One soft mode can dominate that part in a cell.", "known_error": "These weren't themselves checked against measurements. In 356 oxide cells both constants were a median 2% above those of a method in VASP, whose static constant erred by about 25% against measured oxides. That one was 1.6 to 1.8 times too high for five of nine films with much La or Zr, and only 0.4 to 0.6 of the four highest measured constants, those of Nb₂O₅, SrTa₂O₆, LaLuO₃ and a bismuth borate.", "electronic_dielectric_constant": 3.94, "static_dielectric_constant": 16.6, "mean_born_charges_e": {"Al": 3.15, "Hf": 4.95, "O": -2.28, "Si": 3.59}}, "run_times": ["r²SCAN+rVV10 relaxation, perturbation theory with a field and Allen–Feldman sums in our DFT code (100 atoms): 603 s on 16 vCPUs (AMD EPYC)."]}